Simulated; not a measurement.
{"formula": "Li2Ga2GeS6", "space_group": "Fdd2", "property": "band gap under pressure", "method": {"name": "r²SCAN, from cells of slightly less and more volume with the shape and atoms relaxed, at 0 K", "program": "dft", "known_error": "In our tests of r²SCAN on nine mostly stiff crystals without moments, the gap's dE/d ln V was on average 1.0 eV from the measured one and its dE/dP 7 meV per GPa, though a soft crystal's error per GPa can be many times that."}, "notes": ["The remaining notes are on the crystal's structure and ground state.", "The gap in r²SCAN is typically 20 to 30% too narrow, by our tests."], "caution": "Some of these results are doubtful; see the notes after them.", "structure": {"cell": {"a": 12.245, "b": 22.861, "c": 6.861}, "sites": [["Li", "16b", 0.0824, 0.2035, 0], ["Ga", "16b", 0.1108, 0.1161, 0.5563], ["Ge", "8a", 0, 0, 0.2645], ["S", "16b", 0.0574, 0.427, 0.5796], ["S", "16b", 0.067, 0.3685, 0.1062], ["S", "16b", 0.1022, 0.2735, 0.692]], "relaxed_in": "r²SCAN", "starting_structure": "a calculated one from the Materials Project"}, "values": {"gap_slope_with_pressure_meV_per_GPa": -17.3, "gap_slope_with_log_volume_eV": 0.57, "least_direct_gap_slope_with_log_volume_eV": -1.51, "hydrostatic_bulk_modulus_GPa": 32.9}, "ground_state": {"method": "r²SCAN", "program": "dft", "energy_above_hull_meV_per_atom": 33, "band_gap_eV": 3.01, "magnetic_order": "none"}, "notes_on_the_results": {"notes": ["With 2% less and more volume (steps of 0.02 in ln V), and the shape and atoms relaxed, the pressure changes by +0.69 and −0.62 GPa, which is a bulk modulus of 32.9 GPa. Each 1% of volume changes a by 0.20%, b by 0.32% and c by 0.48%.", "The r²SCAN gap changes by −12 meV when squeezed and by +10 meV when stretched, so dE/d ln V is 0.57 eV and dE/dP is −17.3 meV per GPa.", "The least direct gap changes by +29 meV when squeezed and by −31 meV when stretched, so its dE/d ln V is −1.51 eV and its dE/dP is 45.9 meV per GPa.", "A slope of under 1 eV in the volume is within the method's error, so even its sign is unsure."]}, "run_times": {"this_property": ["r²SCAN relaxation in a fixed cell, 6 runs (22 atoms, 96 k-points): from 22 s (3 steps) to 46 s (6 steps) on 16 vCPUs (AMD EPYC), summing to 3.5 min.", "r²SCAN single point with band energies, 3 runs (22 atoms, 20 k-points, bands at 24 k-points): 12 s each on 16 vCPUs (AMD EPYC), summing to 36 s.", "Together these used 66 vCPU-minutes."]}}